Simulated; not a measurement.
{"formula": "Mg2RhAg", "space_group": "P4/mmm", "property": "orbital make-up of the electronic states", "method": {"name": "r²SCAN, with Löwdin's projections of the states", "program": "our DFT code", "known_error": "In our tests on 61 crystals, our DFT code and VASP agreed within 0.05 eV on a centre and 1 point on a share nine times in ten, but another choice of orbitals often changes a share by 10 to 60% of itself, and typically moves a centre by 0.1 eV, or by 0.3 for an early metal's d and 0.7 for a metal's p."}, "notes": ["Our DFT code projects the states on free atoms' orbitals, made orthogonal by Löwdin's method, and our own script averages over energy, so counts and shares are approximate.", "A shell's centre is the mean energy of the middle 80% of its filled states, over all its element's atoms, and its marks are the means around their 10% and 90% points. Its count includes its share of the bonds, so a formally empty shell has one too.", "Energies are from the Fermi level, and states are counted down to −12 eV. A shell may have gaps between its marks, so its centre is a mean and needn't be a level. Weight in a distant band can pull a mark far out, and the centre too.", "Densities of states are of both spins, and are converged to about 5%, except beside narrow peaks and in dips. Those at the Fermi level are averaged over about 0.1 eV, so beside a steep edge they take in its tail."], "caution": "Some of these results are doubtful; see the notes after them.", "values": {"filled_shells": {"Rh 4d": {"electrons_per_atom": 8.9, "centre_eV": -2.05, "lower_mark_eV": -3.4, "upper_mark_eV": -1.0}, "Ag 4d": {"electrons_per_atom": 9.9, "centre_eV": -5.39, "lower_mark_eV": -6.0, "upper_mark_eV": -4.5}}, "states_at_the_fermi_level_per_eV_per_atom": 0.3, "mean_states_per_eV_per_atom_in_ranges_from_the_fermi_level": {"−1.5 to 0 eV": 0.67, "−0.3 to 0 eV": 0.35, "0 to 0.3 eV": 0.29, "0 to 1.5 eV": 0.32}, "shares_at_the_fermi_level_percent": {"Rh 4d": 28, "Ag 4d": 3, "the rest": 69}, "states_at_the_fermi_level_per_eV_per_atom_of_its_element": {"Rh 4d": 0.34, "Ag 4d": 0.038}}, "structure": {"cell": {"a": 3.183, "c": 6.427}, "sites": [["Mg", "2g", 0, 0, 0.2252], ["Rh", "1c", 0.5, 0.5, 0], ["Ag", "1d", 0.5, 0.5, 0.5]], "relaxed_in": "r²SCAN", "starting_structure": "a calculated one from the Open Quantum Materials Database"}, "ground_state": {"method": "r²SCAN", "program": "our DFT code", "energy_above_hull_meV_per_atom": 0, "magnetic_order": "none"}, "notes_on_the_results": {"notes": ["Within 1.5 eV of the Fermi level the density of states, per eV and atom and averaged over about 0.1 eV, is highest (1.49) at −1.45 eV. It stays above half of that from −1.98 to −1.07 eV, which reaches beyond those 1.5 eV. Within 1.5 eV of the Fermi level it is lowest (0.29) at +0.85 eV.", "The rest of the states lies in shells that aren't named, such as most elements' outer s, or in no orbital, as between the atoms. At the Fermi level it is so large that the named shells are a poor description. Most metals' empty p shells aren't projected on, so their neighbours' counts and shares take in part of that weight.", "The remaining notes are on the crystal's structure and ground state.", "An estimate puts this formula's other structure higher. It rests on a stored DFT result in VASP's r²SCAN, shifted by a fit to the scale of our DFT code's r²SCAN. Only the shift depends on a structure that a learned potential relaxed."]}, "run_times": {"this_property": ["Our DFT code, r²SCAN single point with density of states (4 atoms, 726 k-points, 4,410-point k-mesh for the density of states): 19 s on 4 vCPUs (AMD EPYC)."]}}